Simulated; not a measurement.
{"formula": "RhGeS3", "space_group": "C2/m", "property": "refractive index and optical absorption", "method": {"name": "r²SCAN+rVV10 by independent particles, moved to HSE06's gap, without excitons, local fields, phonons or spin–orbit coupling", "program": "dft"}, "notes": ["The onsets share the error of HSE06's gap. In our tests on 13 compounds of Ru, Rh or Os without moments, to which it gave under 2.3 eV, HSE06's gap was always wider than the measured one, by 0.35 eV on average.", "Coordinates of k are in the reciprocal axes of the conventional cell."], "caution": "Some of these results are doubtful; see the notes after them.", "values": {"refractive_index_at_long_wavelengths": 3.29, "electronic_permittivity": 11.0, "refractive_index_at_589_nm": 3.05, "refractive_index_at_589_nm_by_polarisation": {"at 11° from a": 2.37, "at 14° from c": 3.34, "along b": 3.44}, "birefringence_at_long_wavelengths": 0.985, "birefringence_at_589_nm": 1.065, "abbe_number": null, "onset_of_direct_absorption_at_1_per_μm_eV": 1.25, "onset_above_band_gap_eV": 0.12, "onset_of_direct_absorption_at_10_per_μm_eV": 1.68, "direct_absorption_at_589_nm_per_μm": 19, "efficiency_of_an_ideal_solar_cell_0.5_μm_thick_by_direct_absorption_percent": 28.7}, "structure": {"cell": {"a": 11.895, "b": 3.491, "c": 9.657, "beta": 92.79}, "sites": [["Rh", "4i", 0.1132, 0, 0.4483], ["Ge", "4i", 0.4101, 0, 0.2085], ["S", "4i", 0.1407, 0, 0.9246], ["S", "4i", 0.3221, 0, 0.408], ["S", "4i", 0.4121, 0, 0.7151]], "relaxed_in": "r²SCAN+rVV10", "starting_structure": "a calculated one from the Alexandria database"}, "ground_state": {"method": "r²SCAN+rVV10", "program": "dft", "energy_above_hull_meV_per_atom": 100, "magnetic_order": "none"}, "notes_on_the_results": {"notes": ["The shift to HSE06's gap, of 0.68 eV, is probably set by d or f levels. It would then be false for the other transitions, and this spectrum far from the real one.", "Every transition is moved up by 0.68 eV, which makes the least direct gap 1.25 eV, as in HSE06. The band gap in HSE06 is 1.13 eV, and without phonons nothing is absorbed between the two.", "The transition across r²SCAN+rVV10's least direct gap, at the zone-boundary point k = (0, 0, 0.5), is weak: its Kane energy 2|p|²/m is 0.82 eV, as a mean over polarisations. No transition at that point up to 3.0 eV higher has a mean Kane energy of 1 eV.", "Some polarisation reaches 1 per μm at 1.25 eV, and at 2.11 eV all of them do, a spread of 0.86 eV. The first polarisation lies at 3° from a and the last at 19° from c, 76° apart.", "Up to 8 eV, the mean ε₂, smoothed by 0.1 eV, has peaks of 11 at 1.8 eV, 10 at 2.6 eV, 8.5 at 4.5 eV and 8.5 at 6.1 eV.", "Light of 589 nm lies above the direct gap, so the index there is the real part of a complex one, which we haven't tested and which can change fast with the wavelength. The mean index rises by 0.3054 from 656 to 486 nm, for an Abbe number of 6.7, which doesn't count, since the crystal absorbs at or near those wavelengths.", "The mean indices, the absorption, its onsets and the efficiency are from n and k averaged over the three principal polarisations, whose permittivities are the eigenvalues of the complex tensor. The electronic permittivity is the mean of those eigenvalues in the static limit, and so needn't be the mean index squared. At 589 nm the three polarisations have indices of 2.38, 3.34 and 3.44, and coefficients 4πk/λ of 53, 1.1 and 3.5 per μm. The onsets that are given for single polarisations are for linear ones, which needn't be these. Where the polarisations differ much, a real film or powder can be far from their mean, depending on its grains' size and orientation. Strong transitions at lower photon energies push at least one polarisation's ε₁ near or below zero there. Local fields and those transitions' lifetimes would move and weaken that resonance, so the values at this wavelength are only rough.", "Sunlight (AM1.5G) offers 43.4 mA/cm² above the band gap of 1.13 eV, of which a film 500 nm thick on a mirror, with no reflection at its front, absorbs 37.5 by direct transitions. With only the radiative loss of a perfect absorber with that gap, a film's efficiency would be 28.7%. That is as uncertain as the absorption near the edge.", "The shift exceeds the gap that it corrects, so the strength of the absorption near the edge is uncertain. Local fields would lower the index and the absorption most for light polarised perpendicular to its layers. In our tests on four layered semiconductors, that index less the one within the layers was 0.2 to 0.6 too high, so a large birefringence may be half the real one, and a small one many times too small or of the wrong sign.", "The remaining notes are on the crystal's structure and ground state.", "In r²SCAN+rVV10, a gap as narrow as this crystal's is often half the real one, or less."], "on_the_method": {"known_error": "In our test on pyrite, in which so large a shift was set by d levels, this method put the edge of absorption over 1 eV too high."}}, "run_times": {"this_property": ["HSE06 single point with band energies (10 atoms, 96 k-points, bands at 4 k-points): 21 s on 16 vCPUs (AMD EPYC).", "r²SCAN+rVV10 single point with independent-particle optics (10 atoms, 160 k-points, 40-point k-mesh for the optics, 98 bands, k·p interpolation between the k-points): 57 s on 4 vCPUs (Intel Xeon).", "r²SCAN+rVV10 single point with independent-particle optics (10 atoms, 160 k-points, 1 k-point for the optics, 25 empty bands): 39 s on 4 vCPUs (Intel Xeon).", "Together these used 12 vCPU-minutes."]}}